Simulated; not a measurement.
{"fragment": "NO", "formula": "NO", "face": "β-Mo₂N(001)", "about": "Part of a network of reactions for the thermal atomic layer deposition of Mo2N on itself. The slab was cut from the crystal at rev-vdW-DF2's lattice (a = 4.244, c = 7.987 Å), and is 10.3 Å thick, with its lowest 67% of atoms held and Mo and N outermost. In rev-vdW-DF2 it had the lowest surface energy of 12 endings with the film's own formula, of 8 low-index faces that aren't polar, each in its smallest cell. In rev-vdW-DF2's tests of this slab with Cl, CO and an adatom, a finer k-mesh than the energies' moved an energy of adsorption by up to 0.03 eV (1.3%), a wider cell (where the site was the same) by 0.01 eV (0.4%), and more held layers by 0.01 eV (0.6%), where the percentages are of those energies' mean size. In rev-vdW-DF2 3.5% of the bulk crystal's phonon modes are imaginary, down to 125i cm⁻¹, so it may distort, though this slab didn't. By that functional's static energies this ending would take up more N wherever the film is stable, so a lone fragment here binds to a face that would probably be partly covered. Vibrations are taken on a rigid slab, so by the reduced mass the stretch of a bond to one of its N, other than H's, can be a quarter or more too low. The film is taken to be this form of the crystal, though it may grow in another, or be amorphous.", "method": "Plane-wave PAW DFT. rev-vdW-DF2 made the structures and vibrations, from starts that learned potentials proposed, and r²SCAN+rVV10, optB88-vdW and RPBE are single points on those structures. optB88-vdW is close kin to rev-vdW-DF2, so their agreement shows little, and RPBE has no dispersion, so it binds large fragments too weakly. A star marks what is adsorbed. Each fragment is alone in its cell on a clean face, where a film that grows is crowded and rough. Energies are electronic, with no zero-point energy unless they say so. The slab is Mo72N36, with its lowest 72 atoms held, in a cell of 1.08 nm² by 25 Å, with a dipole correction. Its k-mesh is 2×2 shifted for structures and 3×3 shifted for energies, which are extrapolated from a Gaussian smearing of 0.2 eV. Each energy had a search for lower electronic states. rev-vdW-DF2's also tested for a magnet, and the other methods have spin only where it found one. Free molecules and solids were relaxed in rev-vdW-DF2 too, in cells and meshes of their own, and each method has one cutoff for them and the slab. Atoms count as bonded within 1.22 times the sum of their covalent radii plus 0.1 Å, and hollows of different stacking aren't told apart. Wavenumbers are with the slab held still, so by the reduced mass the stretch of a bond to one of its atoms is too low, by up to about half where that atom is much the lighter.", "search": "The learned potential PET-MAD relaxed 40 starts, which were made by docking it at random sites. It then tried 16 changes to the lowest. Another learned potential relaxed 48 more starts. DFT relaxed 2 of the proposed structures.", "known_errors": ["Against 9 binding energies of H, O and small molecules on Ru, Rh and Ir, derived from measurements, the mean absolute error was 0.33 eV (29% of the mean size) in rev-vdW-DF2, 0.49 (43%) in r²SCAN+rVV10, 0.33 (29%) in optB88-vdW and 0.29 (25%) in RPBE. In rev-vdW-DF2, all of them were too strong. RPBE's error is mostly that of NH₃ and two alkanes, which it binds too weakly or not at all. In rev-vdW-DF2, 7 differences between them of over 0.2 eV (0.61 on average) were 25% off, and 100% had the right sign. So rev-vdW-DF2 missed our pass mark (0.2 eV and 25%, with differences under 50% off and 85% right in sign). Trends between faces are barely tested. No measured case had a halogen, a precursor or a large ligand, or was on Mo or a compound.", "A random 75 early fragments were searched again, about three times as hard and from another seed. In rev-vdW-DF2 that found a state over 0.1 eV lower (3% of a mean formation energy) in 6 of them, by at most 0.8 eV. The larger ones among them had had about 50 to 65 starts on PET-MAD, where later ones have 112."], "adsorption_energy_eV": {"reaction": "NO(g) → NO*", "unpaired_electrons_in_the_gas": 1, "rev-vdW-DF2": -3.77, "r²SCAN+rVV10": -3.85, "optB88-vdW": -3.75, "RPBE": -2.82, "range": "1.03 eV, 29% of their mean size (0.10 eV without RPBE)", "signs": "agree"}, "formation_energy_eV": {"reaction": "NH3(g) + H2O(g) → NO* + 2.5 H2(g)", "rev-vdW-DF2": 0.44, "r²SCAN+rVV10": 0.6, "optB88-vdW": 0.35, "RPBE": 1.27, "range": "0.92 eV, 138% of their mean size (0.25 eV without RPBE)", "signs": "agree"}, "desorption": {"about": "Whole, by detailed balance with an ideal gas, assuming that every collision sticks with no barrier, on 15 sites a nm². It may react sooner. The adsorbate's atoms vibrate harmonically on a rigid slab, with imaginary modes and those under 50 cm⁻¹ raised to that, which understates the entropy of what is loosely bound.", "°C": [200, 300, 400], "rev-vdW-DF2_zero_point_change_on_adsorbing_eV": 0.06, "free_energy_of_adsorption_at_10_Pa_eV": {"rev-vdW-DF2": [-2.48, -2.22, -1.96], "r²SCAN+rVV10": [-2.57, -2.3, -2.04], "optB88-vdW": [-2.47, -2.2, -1.94], "RPBE": [-1.54, -1.27, -1.01]}, "log10_rate_constant_per_s": {"rev-vdW-DF2": [-22.3, -15.4, -10.6], "r²SCAN+rVV10": [-23.2, -16.1, -11.2], "optB88-vdW": [-22.1, -15.2, -10.4], "RPBE": [-12.2, -7.1, -3.5], "range": [11.0, 9.0, 7.7], "range_without_RPBE": [1.1, 0.9, 0.8]}}, "in_rev-vdW-DF2": {"bonded": "N to 2 Mo; O to 2 Mo", "bonds_to_the_slab_Å": {"N1–Mo(s)": [2.03, 2.06], "O2–Mo(s)": [2.14, 2.21]}, "own_bonds_Å": {"N1–O2": 1.41}, "bader_charge_e": -1.28, "bader_charges_e": {"N1": -0.57, "O2": -0.71}, "work_function_eV": {"clean": 4.15, "with_it": 4.42}, "d_band_centre_of_the_bonded_atoms_when_clean_eV": -0.3, "largest_move_of_a_slab_atom_Å": 0.15, "wavenumbers_cm-1": "301 319 391 490 535 791", "poses_and_their_eV_above_it_on_the_structures_mesh": [["N to 2 Mo; O to 2 Mo", 0.0], ["N to 4 Mo; O to 1 Mo", 0.54]], "structure_Å": "N1 0.00 0.00 1.05; O2 -1.40 0.00 1.20; Mo(s) 0.76 1.37 -0.24; Mo(s) 0.71 -1.46 -0.22; Mo(s) -2.13 -1.44 -0.30; Mo(s) -2.12 1.41 -0.24"}, "run_times": ["a search for a fragment's poses with the learned potential PET-MAD (110 atoms): 291 s on 16 vCPUs (AMD EPYC).", "relaxations with a learned potential, and not DFT (110 atoms): 7 s on one shared H100.", "rev-vdW-DF2 relaxation of a slab, 3 runs (108 to 110 atoms): 56 to 154 s each on 16 vCPUs (AMD EPYC, Intel Xeon).", "rev-vdW-DF2 single point on a slab, with a search for lower electronic states, 3 runs (108 to 110 atoms): 35 to 473 s each on 16 vCPUs (AMD EPYC, Intel Xeon).", "r²SCAN+rVV10 single point on a slab, with a search for lower electronic states, 2 runs (108 to 110 atoms): 253 to 332 s each on 16 vCPUs (AMD EPYC, Intel Xeon).", "optB88-vdW single point on a slab, with a search for lower electronic states, 2 runs (108 to 110 atoms): 247 to 331 s each on 16 vCPUs (Intel Xeon).", "RPBE single point on a slab, with a search for lower electronic states, 2 runs (108 to 110 atoms): 57 to 180 s each on 16 vCPUs (AMD EPYC, Intel Xeon).", "rev-vdW-DF2 force constants of an adsorbate by finite differences in the DFT code (110 atoms): 320 s on 16 vCPUs (Intel Xeon)."]}